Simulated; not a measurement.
{"formula": "Na2AgNbSe4", "space_group": "I-42m", "property": "orbital make-up of the electronic states", "method": {"name": "r²SCAN, with Löwdin's projections of the states", "program": "our DFT code", "known_error": "In our tests on 61 crystals, our DFT code and VASP agreed within 0.05 eV on a centre and 1 point on a share nine times in ten, but another choice of orbitals often changes a share by 10 to 60% of itself, and typically moves a centre by 0.1 eV, or by 0.3 for an early metal's d and 0.7 for a metal's p."}, "notes": ["Our DFT code projects the states on free atoms' orbitals, made orthogonal by Löwdin's method, and our own script averages over energy, so counts and shares are approximate.", "A shell's centre is the mean energy of the middle 80% of its filled states, over all its element's atoms, and its marks are the means around their 10% and 90% points. Its count includes its share of the bonds, so a formally empty shell has one too.", "Energies are from the valence-band top, and states are counted down to −12 eV, or −17 for Nb 4d and Se 4p. A shell may have gaps between its marks, so its centre is a mean and needn't be a level. Weight in a distant band can pull a mark far out, and the centre too.", "The shares of the highest filled and the lowest empty state are means over any states that are degenerate with them. Those within 0.3 eV can differ, since a flatter band nearby can outweigh that state.", "The rest of the states lies in shells that aren't named, such as most elements' outer s, or in no orbital, as between the atoms. Most metals' empty p shells aren't projected on, so their neighbours' counts and shares take in part of that weight.", "These states are calculated without spin–orbit coupling, which would split Se 4p.", "The remaining notes are on the crystal's structure and ground state.", "r²SCAN puts Cu's and Ag's filled d levels too high, so such a compound's gap is typically 0.6 to 1.1 eV too narrow, and can close."], "structure": {"cell": {"a": 7.683, "c": 6.618}, "sites": [["Na", "4c", 0, 0.5, 0], ["Ag", "2a", 0, 0, 0], ["Nb", "2b", 0, 0, 0.5], ["Se", "8i", 0.1807, 0.1807, 0.2847]], "relaxed_in": "r²SCAN", "starting_structure": "a calculated one from the Alexandria database"}, "values": {"filled_shells": {"Ag 4d": {"electrons_per_atom": 9.8, "centre_eV": -3.49, "lower_mark_eV": -4.3, "upper_mark_eV": -1.8}, "Nb 4d": {"electrons_per_atom": 3.9, "centre_eV": null, "lower_mark_eV": null, "upper_mark_eV": -1.5}, "Se 4p": {"electrons_per_atom": 4.7, "centre_eV": -2.39, "lower_mark_eV": -4.1, "upper_mark_eV": -0.7}}, "shares_within_0.3_eV_of_the_valence_band_top_percent": {"Se 4p": 80, "Ag 4d": 14, "Nb 4d": 3, "the rest": 3}, "shares_within_0.3_eV_of_the_conduction_band_bottom_percent": {"Nb 4d": 68, "Se 4p": 17, "Ag 4d": 1, "the rest": 14}, "shares_of_the_highest_filled_state_percent": {"Se 4p": 84, "Ag 4d": 13, "the rest": 3}, "shares_of_the_lowest_empty_state_percent": {"Nb 4d": 74, "Se 4p": 8, "the rest": 18}}, "ground_state": {"method": "r²SCAN", "program": "our DFT code", "energy_above_hull_meV_per_atom": 38, "magnetic_order": "none"}, "notes_on_the_results": {"notes": ["Part of Nb 4d lies far down, among the s bands, which pull its lower mark down to −7.7 eV, and can pull its centre too, which comes out at −2.92 eV, so neither is given as a value."]}, "run_times": {"this_property": ["Our DFT code, r²SCAN single point with density of states (8 atoms, 5×5×5 k-mesh, 11×11×11 k-mesh for the density of states): 77 s on 16 vCPUs (Intel Xeon)."]}}